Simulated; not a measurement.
{"formula": "PtSe2", "space_group": "P-3m1", "property": "core-level shift in X-ray photoemission", "of": {"line": "Se 3d", "reference": "2H-NbSe₂, in space group 194"}, "method": {"name": "r²SCAN without spin–orbit coupling, with a core electron lifted to the Fermi level on one atom in a supercell of 48 atoms, and the valence electrons relaxed (ΔSCF). Our own script subtracts the reference crystal's result", "program": "VASP 6.6.1", "known_error": "In our tests on 43 lines of metals it missed the measured shifts by 0.3 eV on average, and Pd's and Pt's in intermetallics were about 0.6 too high."}, "notes": ["A positive shift is a higher binding energy than the reference's. The initial-state part is from the level's depth in the ground state, and the screening part is positive where the hole is screened less well than in the reference. Satellites, vibrations and surfaces are left out.", "The level's depth is from the crystal's own cell, and the screening part from two runs of the supercell with the same settings, with the hole and without. There the hole's atom is a species of its own, and the others may have softer PAW files.", "The reference was calculated at its measured structure."], "caution": "The crystal's structure or ground state is in some doubt; see the notes after the results.", "values": {"binding_energy_from_the_fermi_level_eV": 54.36, "binding_energy_shift_eV": 1.26, "initial_state_part_eV": 1.41, "screening_part_eV": -0.15, "counted_from": "the Fermi level", "reference_counted_from": "the Fermi level"}, "structure": {"cell": {"a": 3.729, "c": 5.27}, "sites": [["Pt", "1a", 0, 0, 0], ["Se", "2d", "1/3", "2/3", 0.2465]], "relaxed_in": "r²SCAN+rVV10", "starting_structure": "a calculated one from the Open Quantum Materials Database"}, "ground_state": {"method": "r²SCAN+rVV10", "program": "our DFT code", "energy_above_hull_meV_per_atom": 0, "magnetic_order": "none"}, "notes_on_the_results": {"notes": ["The remaining notes are on the crystal's structure and ground state.", "The crystal's relaxation moved far from the starting structure.", "The crystal's relaxation began in space group C2/m with 3 atoms in the primitive cell, and ended within 0.03 Å of the higher symmetry of space group P-3m1."]}, "run_times": {"this_property": ["VASP, r²SCAN ground state with its core levels, 2 runs: 56 s (6 atoms, 784 k-points) and 1.8 min (3 atoms, 3,456 k-points) on 16 vCPUs (AMD EPYC).", "VASP, r²SCAN ΔSCF core-level binding energy from a ground state and a core-hole run, 2 runs (3×3×3 k-mesh): 8.2 min (48 atoms) and 11 min (54 atoms) on 16 vCPUs (AMD EPYC).", "Together these used 5.9 vCPU-hours.", "Its runs, timed or not, include those on its reference."]}}